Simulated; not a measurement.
{"material": "amorphous Hf₅₄Ti₄₆ oxide", "family": "amorphous high-κ oxides", "design": {"base": "Ti", "second": "Hf", "second_percent": 54, "third": null, "third_percent": 0, "fourth": null, "fourth_percent": 0, "nitrogen": 0}, "nominal_atomic_percent": {"Hf": 18.0, "O": 66.67, "Ti": 15.33}, "method": "One cell of this glass, which learned potentials quenched from the melt and DFT then relaxed. One cell's values scatter about the glass's. Springs kept the hot anions from pairing. So fast a quench leaves more disorder than a real glass has, and the composition may really crystallise or unmix. VASP then calculated the cells in r²SCAN+rVV10 at one k-point, without spin. A cell counts as relaxed if no force is over 0.15 eV/Å. A learned potential proposes how the ions follow a strain or a field, and directions in which it slides are pinned. That can leave one cell's modulus a fifth too high. The moduli are Voigt's averages, an upper bound. Neighbours are counted within 1.32 times the cation's usual distance to its three nearest anions, and their means are over the cations. The mean bond length averages each kind of bond's median. The formation energy is from the elements' crystals and molecules, whose runs had their own cutoff and k-meshes, with no correction. The electrons' responses are plain r²SCAN's. The spectrum is of independent electrons on a finer mesh, with the empty bands raised by HSE06's shift. Tauc's line is fitted where α is 30,000 to 200,000 per cm, and no gap is given where it ends well below the cells' lowest transitions. The index is at 633 nm, from ε∞ in a finite field, with that spectrum's dispersion.", "check_against_measurements": {"summary": "Against measurements on dense films and bulk glasses of oxides and oxynitrides, this method's mean error, and its root-mean-square error in a change, were: density 1% low and 5% (45 cases); Young's modulus 18% low and 21% (29 cases); index 1% high and 3% (34 cases); dielectric constant κ 3% low and 37% (76 cases); Tauc gap 13% low and 23% (31 cases, and 1 with no value). Over amorphous materials of all sorts, they were 1% high and 2% for 50 bond lengths, and 1% high and 13% for 53 coordination numbers. No formation energy or thermal conductivity was compared.", "properties": {"density": {"bar": "met", "least_change_taken_as_resolved": "12%"}, "Young's modulus": {"bar": "missed, with an error in a change of 21% (23% among films), against a bar of 11% and 64% for predicting no change", "least_change_taken_as_resolved": "26%"}, "refractive index": {"bar": "missed, with an error in a change of 4.1% among films, against a bar of 3.5% and 19% for predicting no change", "least_change_taken_as_resolved": "7%"}, "dielectric constant κ": {"bar": "missed, with an error in a change of 37% (45% among films), against a bar of 15% and 90% for predicting no change", "least_change_taken_as_resolved": "57%"}, "Tauc gap": {"bar": "missed, with an error in a change of 23%, against a bar of 9% and 39% for predicting no change", "least_change_taken_as_resolved": "26%"}, "mean bond length": {"bar": "missed, with an error in a change of 2.7% among films, against a bar of 2% and 22% for predicting no change", "least_change_taken_as_resolved": "4%"}, "mean coordination number": {"bar": "missed, with an error in a change of 13% (15% among films), against a bar of 10% and 69% for predicting no change", "least_change_taken_as_resolved": "17%"}}}, "atoms_in_the_cell": {"Hf": 18, "O": 68, "Ti": 16}, "density_g_per_cm3": 7.096, "youngs_modulus_gpa": 112.531, "mean_coordination": 6.206, "mean_bond_length_angstrom": 2.04, "formation_energy_ev_per_atom": -3.51, "bulk_modulus_gpa": 120.363, "shear_modulus_gpa": 41.859, "failures": [], "structure_from_the_learned_potential": {"cubic_cell_side_angstrom": 10.619, "positions_angstrom": {"Hf": [[7.854, 2.232, 7.503], [1.76, 1.281, 9.189], [6.139, 6.388, 2.758], [7.23, 7.504, 10.084], [3.325, 4.272, 4.812], [1.049, 2.194, 6.34], [1.385, 8.952, 4.019], [4.497, 0.792, 0.154], [0.577, 8.34, 10.241], [3.443, 1.294, 3.509], [9.676, 0.624, 4.178], [7.008, 3.799, 10.295], [7.742, 7.595, 5.944], [8.663, 10.494, 10.038], [5.662, 4.896, 7.44], [6.217, 9.694, 7.923], [4.269, 7.689, 5.763], [8.164, 8.91, 2.445]], "O": [[7.935, 3.054, 1.423], [4.202, 3.494, 6.695], [6.859, 3.744, 6.12], [0.486, 6.763, 1.135], [8.041, 0.289, 1.353], [4.094, 6.598, 1.672], [4.101, 9.358, 0.483], [9.33, 3.632, 7.483], [8.502, 1.061, 5.867], [0.061, 1.318, 10.568], [10.078, 9.438, 8.899], [6.86, 9.595, 9.921], [8.35, 2.011, 9.678], [6.206, 3.11, 8.515], [2.434, 7.412, 9.856], [9.593, 6.713, 9.627], [1.921, 2.432, 2.467], [2.549, 1.047, 0.55], [3.715, 2.222, 9.372], [5.122, 0.741, 2.155], [9.004, 6.067, 6.484], [10.166, 4.902, 3.979], [7.909, 6.09, 1.025], [2.567, 2.287, 5.015], [9.2, 4.28, 10.033], [2.709, 8.792, 5.454], [0.574, 7.245, 4.903], [7.643, 7.435, 3.853], [1.131, 0.335, 3.463], [7.243, 4.781, 3.273], [1.627, 3.274, 8.211], [7.409, 8.018, 8.066], [9.221, 8.903, 6.169], [0.803, 9.65, 1.065], [5.199, 7.3, 9.851], [3.194, 9.916, 3.027], [0.352, 0.117, 5.733], [3.316, 5.945, 6.209], [1.432, 4.329, 5.916], [6.045, 1.066, 6.958], [6.035, 6.522, 6.347], [10.488, 2.484, 4.691], [2.728, 1.133, 7.29], [9.914, 9.292, 3.402], [4.705, 0.034, 8.9], [2.289, 7.742, 2.671], [2.582, 5.018, 0.422], [8.109, 0.163, 8.055], [7.614, 10.387, 3.713], [6.962, 2.085, 3.837], [5.552, 4.852, 0.538], [10.52, 4.141, 1.432], [4.793, 0.505, 4.811], [4.957, 7.927, 3.779], [7.197, 5.451, 8.853], [6.394, 9.242, 5.891], [8.954, 8.647, 0.521], [0.116, 1.22, 7.926], [4.446, 8.507, 7.652], [3.931, 5.192, 8.643], [2.042, 9.819, 9.217], [10.038, 1.808, 2.336], [4.566, 3.024, 3.684], [4.995, 5.341, 4.223], [0.608, 5.755, 7.834], [6.01, 2.092, 0.368], [2.056, 4.856, 3.288], [6.43, 8.086, 1.566]], "Ti": [[2.156, 6.002, 1.849], [4.181, 5.802, 10.441], [0.466, 3.433, 3.136], [2.221, 4.895, 7.667], [0.036, 5.712, 5.462], [4.345, 1.846, 7.697], [9.627, 5.725, 0.62], [1.024, 0.764, 1.631], [4.034, 8.532, 2.247], [6.287, 3.783, 4.324], [9.384, 5.301, 8.188], [6.832, 1.5, 2.033], [3.583, 8.738, 9.359], [9.777, 10.256, 7.153], [6.485, 0.413, 5.102], [9.536, 2.713, 0.588]]}}, "structure_relaxed_by_dft": {"cubic_cell_side_angstrom": 10.584, "positions_angstrom": {"Hf": [[7.842, 2.231, 7.475], [1.742, 1.246, 9.157], [6.129, 6.355, 2.713], [7.213, 7.485, 10.038], [3.324, 4.266, 4.811], [1.034, 2.197, 6.323], [1.38, 8.941, 4.014], [4.484, 0.786, 0.147], [0.576, 8.295, 10.208], [3.443, 1.301, 3.5], [9.628, 0.627, 4.161], [6.99, 3.791, 10.267], [7.717, 7.57, 5.906], [8.649, 10.463, 10.0], [5.646, 4.883, 7.427], [6.206, 9.674, 7.894], [4.274, 7.682, 5.736], [8.145, 8.884, 2.43]], "O": [[7.916, 3.038, 1.425], [4.195, 3.474, 6.667], [6.843, 3.731, 6.108], [0.481, 6.738, 1.144], [8.021, 0.279, 1.346], [4.08, 6.585, 1.665], [4.081, 9.328, 0.476], [9.312, 3.632, 7.451], [8.444, 1.08, 5.831], [0.038, 1.259, 10.538], [10.051, 9.39, 8.863], [6.829, 9.574, 9.889], [8.321, 2.016, 9.647], [6.19, 3.107, 8.491], [2.431, 7.364, 9.831], [9.551, 6.692, 9.616], [1.917, 2.413, 2.444], [2.529, 1.014, 0.534], [3.694, 2.206, 9.344], [5.098, 0.735, 2.145], [8.989, 6.064, 6.464], [10.14, 4.91, 3.923], [7.867, 6.058, 1.018], [2.539, 2.306, 4.985], [9.165, 4.266, 10.002], [2.705, 8.779, 5.449], [0.582, 7.225, 4.903], [7.615, 7.395, 3.826], [1.09, 0.346, 3.469], [7.243, 4.753, 3.247], [1.62, 3.26, 8.19], [7.394, 7.996, 8.026], [9.171, 8.911, 6.098], [0.822, 9.581, 1.08], [5.18, 7.266, 9.804], [3.147, 9.902, 2.996], [0.348, 0.142, 5.722], [3.322, 5.931, 6.19], [1.425, 4.332, 5.913], [6.037, 1.064, 6.937], [6.02, 6.498, 6.321], [10.434, 2.487, 4.675], [2.707, 1.124, 7.254], [9.88, 9.25, 3.393], [4.681, 0.035, 8.858], [2.29, 7.708, 2.687], [2.572, 4.99, 0.438], [8.094, 0.162, 8.03], [7.585, 10.354, 3.695], [6.926, 2.072, 3.821], [5.54, 4.842, 0.571], [10.5, 4.108, 1.4], [4.763, 0.525, 4.826], [4.947, 7.921, 3.752], [7.185, 5.441, 8.825], [6.355, 9.202, 5.856], [8.933, 8.617, 0.501], [0.083, 1.226, 7.912], [4.444, 8.475, 7.623], [3.918, 5.159, 8.623], [2.029, 9.761, 9.175], [10.0, 1.793, 2.327], [4.558, 3.027, 3.664], [4.99, 5.338, 4.185], [0.598, 5.747, 7.854], [5.992, 2.091, 0.365], [2.053, 4.827, 3.287], [6.413, 8.069, 1.543]], "Ti": [[2.14, 5.984, 1.868], [4.162, 5.775, 10.427], [0.464, 3.415, 3.126], [2.209, 4.886, 7.665], [0.03, 5.69, 5.435], [4.326, 1.827, 7.672], [9.596, 5.695, 0.646], [1.028, 0.736, 1.634], [4.026, 8.508, 2.237], [6.276, 3.784, 4.31], [9.346, 5.294, 8.178], [6.812, 1.493, 2.028], [3.586, 8.683, 9.322], [9.758, 10.212, 7.136], [6.468, 0.422, 5.087], [9.5, 2.683, 0.58]]}}, "run_times": ["melt and quench on the learned potential PET-MAD-S 1.6, 4 runs (99 atoms): 3,570 to 4,562 s each on 4 vCPUs (Intel Xeon).", "r²SCAN+rVV10 relaxation in VASP, 6 runs (99 to 102 atoms): 502 to 2,725 s each on 16 vCPUs (AMD EPYC, Intel Xeon).", "r²SCAN response to a field in VASP, 4 runs (99 to 102 atoms): 987 to 1,456 s each on 16 vCPUs (AMD EPYC, Intel Xeon).", "r²SCAN+rVV10 force constants in VASP, 4 runs (99 to 102 atoms): 640 to 783 s each on 16 vCPUs (AMD EPYC, Intel Xeon).", "r²SCAN+rVV10 elastic constants in VASP, 6 runs (99 to 102 atoms): 1,094 to 4,251 s each on 16 vCPUs (AMD EPYC, Intel Xeon).", "HSE06 levels in VASP, 4 runs (99 to 102 atoms): 226 to 392 s each on 16 vCPUs (AMD EPYC, Intel Xeon).", "r²SCAN optical spectrum in VASP, 4 runs (99 to 102 atoms): 755 to 1,059 s each on 16 vCPUs (AMD EPYC, Intel Xeon).", "melt and quench on the learned potential PET-MAD-S 1.6 (with VASP's single points, to correct its pressure), 2 runs (102 atoms): 7,963 to 8,216 s each on 4 vCPUs (AMD EPYC)."]}